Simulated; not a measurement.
{"formula": "Ti3VS4", "space_group": "P2/m", "property": "a calculation that gave no result", "of": {"calculation": "the spins' linear response", "settings": {"transition": "Curie", "functional": "r2SCAN"}}, "method": {"name": "the spins' linear response, for the crystal as relaxed in r²SCAN", "program": "dft"}, "notes": ["The remaining notes are on the crystal's structure and ground state.", "Without a U, r²SCAN can turn an insulating sulfide or selenide with moments into a metal, as r²SCAN did GaV₄S₈ in our tests, though most such metals had no gap in HSE06 either.", "r²SCAN can give a metal moments that are too large, or that the real one lacks, and can choose the wrong order."], "caution": "The crystal's structure or ground state is in some doubt; see the notes after the results.", "structure": {"cell": {"a": 5.767, "b": 3.404, "c": 6.233, "beta": 89.96}, "sites": [["Ti", "1a", 0, 0, 0], ["Ti", "1c", 0, 0, 0.5], ["Ti", "1e", 0.5, 0.5, 0], ["V", "1h", 0.5, 0.5, 0.5], ["S", "2m", 0.3364, 0, 0.7478], ["S", "2n", 0.1665, 0.5, 0.2511]], "relaxed_in": "r²SCAN", "starting_structure": "a calculated one from the Alexandria database"}, "ground_state": {"method": "r²SCAN", "program": "dft", "energy_above_hull_meV_per_atom": 87, "magnetic_order": "ferrimagnetic", "kind_of_order_is_decided_in_this_method": false}, "notes_on_the_results": {"notes": ["The calculation in r²SCAN gave no ordering temperature. The response couldn't be completed, as happens where a moment dies on the finer mesh or the state is unstable, so there are no values.", "The remaining notes are on the crystal's structure and ground state.", "The magnetic order is undecided, since the lowest states are too close to rank with confidence."]}, "run_times": {"this_calculation": ["r²SCAN single point (8 atoms, 128 k-points, spin-polarised, light settings): 10 s on 4 vCPUs (AMD EPYC).", "r²SCAN single point with exchange couplings, stopped by an error (8 atoms, 768 k-points, spin-polarised): 5.5 min on 16 vCPUs (AMD EPYC).", "Together these used 88 vCPU-minutes."]}}